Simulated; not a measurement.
{"formula": "YRu2Zn2B", "space_group": "P4/mmm", "property": "plasma frequency and Fermi velocity", "method": {"name": "r²SCAN", "program": "The DFT code and BoltzTraP2 26.3.1", "known_error": "In our tests on 28 metals, its plasma frequencies missed the measured ones by 13% in the median and were mostly too high, most of all in the magnets Fe and FeSn, at 1.7 and 2.6 times the measured."}, "notes": ["BoltzTraP2 interpolated the bands from 510 irreducible k-points. The sums over the Fermi surface are at 300 K, without spin–orbit coupling. The plasma frequency is Drude's, unscreened. All electrons are taken to have one mean free path λ, which isn't calculated. Correlations that make electrons heavier are left out."], "structure": {"cell": {"a": 4.176, "c": 5.296}, "sites": [["Y", "1a", 0, 0, 0], ["Ru", "2e", 0, 0.5, 0.5], ["Zn", "2h", 0.5, 0.5, 0.2289], ["B", "1b", 0, 0, 0.5]], "relaxed_in": "r²SCAN", "starting_structure": "a calculated one from the Alexandria database"}, "values": {"plasma_frequency_eV": 3.59, "rms_fermi_velocity_1e5_m_per_s": 4.16, "resistivity_times_mean_free_path_1e-16_ohm_m2": 17.6, "lowest_plasma_frequency_eV": 3.32, "highest_plasma_frequency_eV": 4.06, "resistivity_times_mean_free_path_along_best_axis_1e-16_ohm_m2": 15.3, "resistivity_times_mean_free_path_along_worst_axis_1e-16_ohm_m2": 19.0}, "ground_state": {"method": "r²SCAN", "program": "dft", "energy_above_hull_meV_per_atom": 0, "magnetic_order": "none"}, "notes_on_the_results": {"notes": ["The plasma frequency is 3.32 eV in the ab plane and 4.06 along c, with a root mean square of 3.59. On their own k-mesh, these sums have 0.44 states per eV and atom at the Fermi level.", "The resistivity times λ is 19.0 × 10⁻¹⁶ Ω m² in the ab plane and 15.3 along c, with a harmonic mean of 17.6."]}, "run_times": {"this_property": ["r²SCAN single point with band energies, 4 runs (6 atoms, 490 k-points): from 10 s (bands at 90 k-points) to 19 s (bands at 320 k-points) on 4 vCPUs (AMD EPYC), summing to 53 s.", "r²SCAN single point with band energies (6 atoms, 490 k-points, bands at 510 k-points): 8 s on 16 vCPUs (AMD EPYC).", "BoltzTraP2, band interpolation and Boltzmann transport, 3 runs (6 atoms, 5 bands): from 6 s (90 irreducible k-points) to 6 s (510 irreducible k-points) on 4 vCPUs (AMD EPYC), summing to 18 s.", "Together these used 6.9 vCPU-minutes."]}}